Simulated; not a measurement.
{"formula": "LiIn2S3Br", "space_group": "R-3m", "property": "relaxed structure and formation energy", "method": {"name": "r²SCAN", "program": "dft", "known_error": "On compounds other than oxides and halides in our tests, it missed measured formation enthalpies by 0.06 eV per atom and volumes by 1.6% on average. Its competing phases and elements may have used any of our builds. Put on one zero, their energies agreed within 0.13 meV per atom in nine of ten, but about one magnetic run in fifty ended in another state."}, "notes": ["A learned potential took the relaxation's first steps, and DFT finished it. No distortion of lower symmetry was looked for, except any that an order of spins or orbitals brings, so the crystal may be unstable against one.", "The hull is built from a list of measured and predicted phases of these elements, in the same method. Most of those were relaxed by a learned potential and then loosely by DFT, which in a few left the potential's cell as it was.", "A label such as In1 counts that element's sites, in the structure's order.", "Our list of phases has no other structure of this formula, so none was compared.", "The gap in r²SCAN is typically 20 to 30% too narrow, by our tests."], "values": {"formation_energy_eV_per_atom": -1.014, "energy_above_hull_meV_per_atom": 32, "cohesive_energy_eV_per_atom": 3.38, "band_gap_eV": 2.2, "gap_is_direct": true, "least_direct_gap_eV": 2.2, "density_g_per_cm3": 4.24, "volume_Å3_per_atom": 23.09, "magnetic_order": "none", "dimensions_of_bonding": 3, "is_polar": false, "nearest_neighbours_Å": {"Li–S": 2.46, "In–S": 2.58, "Li–Br": 2.6}, "neighbours": {"Li": "3 S at 2.46 Å and 1 Br at 2.60 Å [LiS₃Br, with angles of 99 and 118°]", "In1": "6 S at 2.65 Å [InS₆ octahedron, angles 84 to 96°]", "In2": "4 S at 2.58 Å and 2 Br at 2.88 Å [InS₄Br₂ octahedron]", "S": "1 Li at 2.46 Å and 3 In (2 at 2.58 and 1 at 2.65 Å)", "Br": "1 Li at 2.60 Å and 3 In at 2.88 Å"}, "shortest_distances_of_other_pairs_Å": {"Li–Li": 3.61, "In–In": 3.83}, "lowest_mixture_of_other_formulas": [{"formula": "LiIn5S8", "space_group": "F-43m", "share_of_atoms": 0.667, "formation_energy_eV_per_atom": -0.883, "structure_is_from": "OQMD"}, {"formula": "LiBr", "space_group": "P6_3mc", "share_of_atoms": 0.191, "formation_energy_eV_per_atom": -1.743, "structure_is_from": "the Materials Project"}, {"formula": "InSBr", "space_group": "P2_1/c", "share_of_atoms": 0.143, "formation_energy_eV_per_atom": -0.883, "structure_is_from": "OQMD"}], "energy_above_that_mixture_meV_per_atom": 32}, "structure": {"cell": {"a": 7.755, "c": 18.622}, "sites": [["Li", "6c", 0, 0, 0.4032], ["In", "3a", 0, 0, 0], ["In", "9d", 0.5, 0, 0.5], ["S", "18h", 0.1527, 0.8473, 0.0904], ["Br", "6c", 0, 0, 0.2638]], "relaxed_in": "r²SCAN", "before_relaxation": {"source": "a calculated one, made by putting other elements into a structure from the Materials Project or the Crystallography Open Database and relaxing it with the learned potential PET-OMat", "space_group": "R-3m", "cell": {"a": 7.822, "c": 18.814}, "sites": [["Li", "6c", 0, 0, 0.4034], ["In", "3a", 0, 0, 0], ["In", "9d", 0.5, 0, 0.5], ["S", "18h", 0.1524, 0.8476, 0.0907], ["Br", "6c", 0, 0, 0.2644]]}}, "notes_on_the_results": {"notes": ["Through its 3 S and 1 Br, Li shares corners with 12 In. Through its 6 S, In1 shares edges with 6 In, and corners with 6 Li. Through its 4 S and 2 Br, In2 shares edges with 6 In, and corners with 6 Li.", "The formation energy is relative to bcc Li, tetragonal In, orthorhombic S₈ and solid Br₂.", "The LiBr in the mixture lies 7 meV per atom below its usual form, which is in space group Fm-3m (COD 9008664).", "No moments survive from a start with parallel spins.", "The band gap is direct, at Γ."]}, "run_times": {"relaxation_and_ground_state": ["The learned potential PET-MAD, first guess at the structure, which DFT may not use (14 atoms): 14 s on 4 vCPUs (Intel Xeon).", "r²SCAN single point, 2 runs (14 atoms): 13 s (3×3×3 k-mesh, spin-polarised) and 13 s (5×5×5 k-mesh) on 4 vCPUs (Intel Xeon).", "r²SCAN relaxation (14 atoms, 3×3×3 k-mesh, 4 steps): 9 s on 4 vCPUs (Intel Xeon).", "r²SCAN single point with band energies (14 atoms, 3×3×3 k-mesh, bands at 49 k-points): 6 s on 16 vCPUs (Intel Xeon).", "r²SCAN single point with band energies (14 atoms, 3×3×3 k-mesh, bands at 15 k-points): 11 s on 4 vCPUs (Intel Xeon).", "Together these used 5.6 vCPU-minutes."]}}